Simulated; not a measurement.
{"material": "amorphous Y₂O₃", "defect": "interstitial Mg", "method": "These results are calculated by density functional theory, in the hybrid HSE06 unless a key names another functional. The film is modelled by 6 periodic cells, with no surface, which were chosen from 12 for a low energy and a wide gap. First the learned potential PET-MAD-S 1.6 quenched them from the melt at about 600 K/ps, with springs to keep hot anions from pairing. r²SCAN then aged each by keeping whichever of over 100 local disturbances lowered it, and r²SCAN+rVV10 relaxed it to zero stress. Plain r²SCAN then relaxed its atoms once more. Each site is a random hollow of a cell. The film only relaxes about the defect, and isn't melted or annealed with it, so an impurity that was there during growth may be bonded otherwise. The search can move the defect by a bond or more, and to another place at each charge. Our plane-wave PAW DFT code relaxed each charge at fixed volume and spin, first in r²SCAN (500 eV) from distorted starts and from the neighbouring charges' structures, and then in HSE06 (450 eV) from the best of those, at the k-point (¼, ¼, ¼), with Γ too for the band edges. Spin–orbit coupling and zero-point motion are left out. Charged cells have Kumagai and Oba's correction, and vertical levels that of Gake et al., both in our own code, with the film's dielectric constants from perturbation theory in r²SCAN, at Γ in one to three of its cells.", "known_error": "In our tests, mostly on vacancies, H and main-group guests in oxides and nitrides, a site's thermodynamic level in HSE06 moved by 0.05 eV in VASP at the same structures (root mean square), by 0.2 in a cell four times as large, and by 0.2 with 60% more starts, which moved a mean of six sites by 0.1. Most hardly moved, and a few by 1 eV or more. Those starts moved HSE06's vertical levels by 0.4 eV, and formation energies in both HSE06 and r²SCAN by 0.2, apart from two sites in Si₃N₄. Where we compared them, HSE06's gaps of such cells lay from about 1.5 eV under measured ones (SiO₂ and AlN) to about 1 over (Nb₂O₅), so whether a level near an edge is in a real film's gap isn't settled.", "check_against_measurements": "In HSE06, eleven vertical levels in amorphous oxides were 0.9 eV from measured absorption, photoemission and detrapping energies (root mean square), which misses our bar of 0.6, though an absorption also has the attraction that these leave out. The error in a change was 1.2 eV, against 2.1 for predicting none. HSE06's thermodynamic levels in two silicate glasses failed against redox potentials in melts: under 80% of pairs were in order, and changes were worse than predicting none. A melt compensates each charge and these cells don't, and the errors follow the defect's charge, by about 1 eV for each unit.", "definitions": "A level is the Fermi level at which two relaxed charges are equal in energy, whatever barrier lies between them. A vertical level keeps the atoms of its first charge, and has no attraction between electron and hole. Each method's edges are its own highest filled and lowest empty levels of the same cell with nothing added. They can be tail states, and they and the film's own traps can lie on the miscoordinated atoms that a fast quench leaves. U is the level at which a charge gains an electron less that at which it loses one. It is given only at sites where every carrier is on or beside the defect, and the spin on the Mg changes in both steps with no bond between anions made or broken, so its mean needn't be the difference of the mean levels. A carrier counts as spread if under about half of it lies in a sphere of 15 atoms' volume. So small a cell can't hold a shallow, hydrogen-like state. A state with no unpaired electron is spin-restricted. Each method has its own state of each charge, which is the lowest that it found, except that one with a spread carrier has to be 0.7 eV lower to count, and one with a carrier trapped elsewhere 0.5 eV. Charges that weren't tried can be lower, as the film itself can trap further carriers. A bond is any contact within 0.45 Å of the covalent radii's sum that no third atom bridges at over 80°. Formation energies have the Fermi level at the method's own valence edge, and exchange atoms with hcp Mg. They leave out what the glass itself gained, where undoing the defect shows a gain. If the Mg held all the change, its formal valence would be the charge. An atom's spin or share is that in its Voronoi cell.", "charges_tried": ["+2", "+1", "0"], "site": "6 of 6", "place_angstrom": [5.99, 10.56, 6.97], "the_host_cells_atoms_by_number_of_bonds_in_r2scan": {"O": {"3": 6, "4": 49, "5": 8}, "Y": {"5": 8, "6": 24, "7": 10}}, "structure_before_relaxing_made_from_the_r2scan_host": {"lattice_angstrom": [[11.605, -0.215, 0.183], [-0.215, 11.305, 0.391], [0.176, 0.379, 11.772]], "positions_angstrom": {"O1": [-0.41, 0.93, 12.12], "O2": [6.47, 3.55, 2.12], "O3": [4.42, 1.13, 8.62], "O4": [11.68, 0.71, 3.46], "O5": [8.88, 2.9, -0.3], "O6": [1.23, 11.81, 10.19], "O7": [3.0, 3.74, 3.3], "O8": [2.15, 9.4, 5.01], "O9": [9.16, 2.16, 5.66], "O10": [8.47, 10.74, 4.76], "O11": [7.64, 7.24, 1.96], "O12": [4.98, 7.55, 0.39], "O13": [8.04, 4.28, 8.83], "O14": [4.86, 3.92, 7.53], "O15": [8.66, 6.51, 5.47], "O16": [3.49, 5.86, 12.77], "O17": [0.85, 2.41, 6.83], "O18": [4.83, 4.09, 11.11], "O19": [11.3, 9.47, 8.98], "O20": [5.01, 6.1, 3.46], "O21": [5.11, 1.3, 1.24], "O22": [7.23, 9.46, 10.69], "O23": [4.6, -0.33, 10.94], "O24": [2.34, 4.78, 6.67], "O25": [6.36, 1.34, 4.34], "O26": [8.98, 1.95, 2.37], "O27": [11.36, -3.45, 5.2], "O28": [9.47, 0.13, 8.79], "O29": [1.27, 5.85, 9.19], "O30": [10.18, 9.02, 3.08], "O31": [7.47, 10.83, 1.96], "O32": [4.38, 6.94, 6.11], "O33": [2.37, 1.24, 0.44], "O34": [9.74, 6.92, 9.36], "O35": [5.02, 9.41, 8.68], "O36": [10.98, -0.19, 6.25], "O37": [11.0, 2.53, 9.35], "O38": [3.23, 0.76, 3.18], "O39": [2.44, 7.26, 3.02], "O40": [6.64, 6.77, 8.23], "O41": [6.85, 1.7, 10.5], "O42": [1.17, 6.44, 0.11], "O43": [11.4, 6.46, 3.01], "O44": [8.24, 9.14, 7.31], "O45": [4.02, 2.17, 5.59], "O46": [4.13, 6.34, 9.62], "O47": [10.5, 8.8, 11.59], "O48": [11.62, 3.65, 3.72], "O49": [10.12, 5.8, 12.34], "O50": [1.66, 9.56, 1.69], "O51": [8.98, 4.79, 3.36], "O52": [2.45, 3.23, 9.67], "O53": [2.2, -0.04, 7.03], "O54": [4.93, 9.97, 5.59], "O55": [4.92, 9.47, 2.63], "O56": [7.24, 1.13, 7.72], "O57": [1.97, 8.42, 8.15], "O58": [10.48, 4.89, 6.88], "O59": [6.31, 4.12, 5.04], "O60": [6.84, 8.33, 4.67], "O61": [0.95, 3.95, 12.55], "O62": [1.82, 8.77, -0.97], "O63": [6.85, 6.02, 11.0], "Y64": [6.01, 2.39, 6.48], "Y65": [12.11, 10.28, 11.99], "Y66": [0.63, 9.45, 6.77], "Y67": [9.24, 9.2, 9.6], "Y68": [9.89, -0.1, 2.38], "Y69": [11.25, 1.9, 5.21], "Y70": [2.97, 6.59, 7.81], "Y71": [7.95, 2.93, 3.99], "Y72": [4.27, 2.02, 10.8], "Y73": [4.12, 8.07, 4.18], "Y74": [10.21, 3.65, 1.7], "Y75": [6.04, 11.23, 9.72], "Y76": [6.54, 8.94, 1.12], "Y77": [1.57, 5.32, 2.31], "Y78": [12.02, 4.1, 8.07], "Y79": [7.13, 6.16, 3.88], "Y80": [2.92, 10.37, 9.27], "Y81": [4.12, 4.8, 5.22], "Y82": [8.73, 6.05, 7.61], "Y83": [3.48, 10.9, 1.71], "Y84": [4.79, 2.4, 3.14], "Y85": [0.05, 0.7, 8.11], "Y86": [0.46, 7.74, 9.99], "Y87": [3.21, 11.25, 5.59], "Y88": [0.73, 8.62, 3.51], "Y89": [3.0, 2.51, 7.56], "Y90": [2.8, 7.74, 0.74], "Y91": [7.24, 1.73, 0.84], "Y92": [6.44, 10.56, 4.01], "Y93": [8.85, 5.36, 10.76], "Y94": [1.61, 2.08, 2.36], "Y95": [0.57, 1.98, -0.86], "Y96": [9.12, 8.68, 5.16], "Y97": [5.59, 5.66, 12.82], "Y98": [9.82, 7.26, 1.63], "Y99": [5.84, 4.81, 9.26], "Y100": [2.65, 5.15, 10.88], "Y101": [10.55, 5.49, 4.78], "Y102": [6.04, 8.44, 6.84], "Y103": [8.75, 2.23, 9.43], "Y104": [8.59, 11.41, 6.92], "Y105": [5.78, 7.83, 10.08], "Mg106": [5.99, 10.56, 6.97]}}, "gap_in_hse06_ev": 5.1, "gap_in_r2scan_ev": 4.08, "levels": [{"charges": "+2/+1", "above_valence_edge_in_hse06_ev": 4.53, "below_conduction_edge_in_hse06_ev": 0.58, "above_valence_edge_in_r2scan_ev": 3.95, "notes_on_hse06": ["Here the spin changes on the atoms beside the Mg, and hardly on the Mg itself."]}, {"charges": "+1/0", "above_valence_edge_in_hse06_ev": 4.15, "below_conduction_edge_in_hse06_ev": 0.95, "above_valence_edge_in_r2scan_ev": 3.4, "notes_on_hse06": ["Here the spin changes on the atoms beside the Mg, and hardly on the Mg itself."]}, {"charges": "+2/0", "above_valence_edge_in_hse06_ev": 4.34, "below_conduction_edge_in_hse06_ev": 0.76, "above_valence_edge_in_r2scan_ev": 3.67}], "states_in_hse06": [{"charge": "+2", "unpaired_electrons": 0, "lowest_of_the_charges_tried_at_fermi_levels": "below 4.34 eV", "formation_energy_in_r2scan_ev": -5.04, "correction_included_in_hse06_ev": 0.55, "bonds_of_the_added_Mg": "O at 1.95, O at 2.02, O at 2.09, O at 2.10, O at 2.10 Å", "unpaired_electrons_tried_in_either_method": [0], "starts": {"HSE06": 2, "r²SCAN": 12}, "largest_force_ev_per_angstrom": 0.023, "relaxed_positions_of_atoms_that_moved_over_0.15_angstrom": {"O1": [-0.09, 1.08, 12.46], "O3": [4.34, 0.91, 8.74], "O4": [11.63, 0.59, 3.68], "O7": [3.13, 3.85, 3.58], "O9": [8.9, 2.17, 5.72], "O14": [5.03, 3.77, 7.49], "O23": [4.89, -0.43, 11.09], "O24": [2.48, 4.74, 6.75], "O25": [6.36, 1.47, 4.09], "O28": [9.33, 0.22, 8.79], "O33": [2.45, 1.15, 0.3], "O38": [3.15, 0.88, 3.05], "O45": [4.31, 1.57, 5.94], "O54": [4.8, 10.13, 5.7], "O56": [6.8, 0.6, 7.36], "Y64": [6.29, 2.47, 6.32], "Y71": [7.96, 3.02, 3.83], "Y75": [6.18, 11.19, 9.89], "Y77": [1.68, 5.17, 2.44], "Y80": [2.76, 10.32, 9.37], "Y81": [4.21, 4.95, 5.2], "Y84": [4.75, 2.48, 2.98], "Y87": [2.85, 11.27, 5.38], "Y94": [1.33, 1.77, 2.15], "Y103": [8.91, 2.36, 9.52], "Mg106": [4.79, 11.22, 7.4]}}, {"charge": "+1", "unpaired_electrons": 1, "carriers": "on or beside the defect", "formation_energy_in_r2scan_ev": -1.09, "correction_included_in_hse06_ev": 0.2, "bonds_of_the_added_Mg": "O at 2.01, O at 2.05, O at 2.07, O at 2.09, O at 2.31 Å", "atoms_with_most_spin": [{"atom": "Y104", "spin": 0.2, "from_the_added_atom_angstrom": 3.4, "bonds": "O at 2.24, O at 2.27, O at 2.28, O at 2.35, O at 2.35, O at 2.40 Å"}, {"atom": "Y102", "spin": 0.18, "from_the_added_atom_angstrom": 3.0, "bonds": "O at 2.21, O at 2.23, O at 2.37, O at 2.38, O at 2.45, O at 2.47 Å"}, {"atom": "Y92", "spin": 0.13, "from_the_added_atom_angstrom": 3.5, "bonds": "O at 2.20, O at 2.20, O at 2.34, O at 2.34, O at 2.39, O at 2.40 Å"}, {"atom": "Mg106", "spin": 0.11}], "other_minima": [{"uncorrected_energy_over_this_in_hse06_ev": -0.26, "unpaired_electrons": 1, "carriers": "some trapped elsewhere in the film"}, {"uncorrected_energy_over_this_in_hse06_ev": -0.14, "unpaired_electrons": 1, "carriers": "some trapped elsewhere in the film"}], "unpaired_electrons_tried_in_either_method": [1], "starts": {"HSE06": 3, "r²SCAN": 20}, "largest_force_ev_per_angstrom": 0.017, "relaxed_positions_of_atoms_that_moved_over_0.15_angstrom": {"O3": [4.32, 0.9, 8.79], "O8": [2.01, 9.32, 5.01], "O9": [8.9, 2.17, 5.72], "O14": [4.97, 3.79, 7.53], "O23": [4.85, -0.41, 11.18], "O25": [6.38, 1.46, 4.15], "O35": [5.07, 9.55, 8.6], "O44": [8.46, 8.92, 7.34], "O45": [4.36, 1.53, 6.02], "O53": [2.1, -0.16, 7.04], "O54": [4.67, 10.05, 5.67], "O56": [6.89, 0.86, 7.59], "O59": [6.2, 4.18, 4.87], "Y64": [6.28, 2.56, 6.38], "Y66": [0.52, 9.36, 6.82], "Y69": [11.09, 1.86, 5.25], "Y75": [6.12, 11.2, 9.98], "Y80": [2.76, 10.32, 9.29], "Y81": [4.11, 4.96, 5.11], "Y84": [4.81, 2.48, 3.01], "Y87": [2.84, 11.25, 5.45], "Y104": [8.45, 11.29, 6.95], "Mg106": [5.04, 11.2, 7.32]}}, {"charge": "0", "unpaired_electrons": 0, "carriers": "on or beside the defect", "lowest_of_the_charges_tried_at_fermi_levels": "above 4.34 eV", "formation_energy_in_r2scan_ev": 2.3, "bonds_of_the_added_Mg": "O at 1.99, O at 2.13, O at 2.19, O at 2.20 Å", "other_minima": [{"uncorrected_energy_over_this_in_hse06_ev": -0.19, "unpaired_electrons": 0, "carriers": "some trapped elsewhere in the film"}, {"uncorrected_energy_over_this_in_hse06_ev": 0.58, "unpaired_electrons": 2}], "unpaired_electrons_tried_in_either_method": [0, 2], "starts": {"HSE06": 3, "r²SCAN": 34}, "largest_force_ev_per_angstrom": 0.012, "relaxed_positions_of_atoms_that_moved_over_0.15_angstrom": {"O1": [-0.1, 1.06, 12.43], "O3": [4.44, 0.93, 8.59], "O4": [11.71, 0.47, 3.66], "O7": [3.15, 3.89, 3.59], "O8": [1.96, 9.28, 5.03], "O9": [9.01, 2.16, 5.57], "O13": [8.11, 4.43, 8.86], "O14": [4.95, 3.83, 7.42], "O16": [3.53, 5.7, 12.83], "O20": [5.03, 6.26, 3.5], "O23": [4.81, -0.38, 10.98], "O25": [6.36, 1.5, 4.04], "O33": [2.45, 1.15, 0.26], "O35": [4.87, 9.44, 8.6], "O38": [3.12, 0.88, 2.99], "O44": [8.44, 8.9, 7.37], "O45": [4.23, 1.54, 5.85], "O48": [11.58, 3.51, 3.66], "O51": [8.97, 4.9, 3.23], "O53": [2.14, -0.21, 7.03], "O54": [4.53, 10.06, 5.51], "O56": [7.42, 1.58, 7.88], "O57": [1.86, 8.34, 8.25], "Y64": [6.24, 2.44, 6.33], "Y66": [0.53, 9.32, 6.85], "Y71": [7.95, 3.03, 3.83], "Y75": [6.19, 11.26, 9.76], "Y77": [1.68, 5.15, 2.44], "Y80": [2.79, 10.3, 9.33], "Y81": [4.24, 4.96, 5.22], "Y82": [8.79, 6.19, 7.62], "Y84": [4.73, 2.47, 2.98], "Y87": [2.67, 11.28, 5.32], "Y92": [6.38, 10.63, 4.17], "Y94": [1.29, 1.74, 2.08], "Y95": [0.67, 1.96, -0.99], "Y104": [8.44, 11.44, 7.01], "Mg106": [4.83, 11.11, 7.18]}}]}